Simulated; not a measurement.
{"formula": "Ra4PbS5", "space_group": "I4", "property": "relaxed structure and formation energy", "method": {"name": "r²SCAN+rVV10", "program": "dft", "known_error": "On compounds with a large volume per atom in our tests, it missed measured formation enthalpies by 0.06 eV per atom and volumes by 1.7% on average."}, "notes": ["A learned potential took the relaxation's first steps, and DFT finished it. No distortion of lower symmetry was looked for, except any that an order of spins or orbitals brings, so the crystal may be unstable against one.", "The values with spin–orbit coupling rest on a further run, with no atom moved. All the others leave it out. In our tests on four compounds of Pb, formation energies lay 0.12 eV per atom below measured enthalpies on average without the coupling, and 0.03 below with it.", "The hull is built from a list of measured and predicted phases of these elements, in the same method. Most of those were relaxed by a learned potential and then loosely by DFT, which in a few left the potential's cell as it was.", "Without spin–orbit coupling, which lowers free atoms of Tl, Pb, Bi and Po, the cohesive energy is too high.", "A label such as S1 counts that element's sites, in the structure's order.", "The formation energy is relative to bcc Ra, fcc Pb and orthorhombic S₈.", "Our list of phases has no other structure of this formula, so none was compared.", "Nearly all the compounds of Ra from which the hull is built are copies of like elements' compounds, so a missing competing phase is likelier than usual.", "Radium has no stable isotope, so this crystal is radioactive.", "The gap in r²SCAN+rVV10 is typically 20 to 30% too narrow, by our tests.", "With spin–orbit coupling a gap in r²SCAN+rVV10 is usually too narrow, so it needn't be nearer the real one than the gap without."], "structure": {"cell": {"a": 10.205, "c": 6.537}, "sites": [["Ra", "8c", 0.0999, 0.298, 0], ["Pb", "2a", 0, 0, 0.4773], ["S", "2a", 0, 0, 0.0637], ["S", "8c", 0.0959, 0.2908, 0.4994]], "relaxed_in": "r²SCAN+rVV10", "before_relaxation": {"source": "a guess, made by putting other elements into another crystal's structure, with its cell estimated from like compounds, by learned potentials and a fit to DFT's volumes", "space_group": "I4", "cell": {"a": 10.198, "c": 6.515}, "sites": [["Ra", "8c", 0.102, 0.2985, 0], ["Pb", "2a", 0, 0, 0.4788], ["S", "2a", 0, 0, 0.0575], ["S", "8c", 0.095, 0.2897, 0.5007]]}}, "values": {"formation_energy_eV_per_atom": -1.956, "energy_above_hull_meV_per_atom": 10, "cohesive_energy_eV_per_atom": 4.47, "band_gap_eV": 2.73, "gap_is_direct": false, "least_direct_gap_eV": 2.89, "density_g_per_cm3": 6.2, "volume_Å3_per_atom": 34.04, "magnetic_order": "none", "formation_energy_with_spin_orbit_eV_per_atom": -1.933, "band_gap_with_spin_orbit_eV": 2.62, "least_direct_gap_with_spin_orbit_eV": 2.65, "dimensions_of_bonding": 3, "is_polar": true, "nearest_neighbours_Å": {"Pb–S": 2.7, "Ra–S": 3.23}, "neighbours": {"Ra": "6 S at 3.23 to 3.33 Å [RaS₆ octahedron, angles 81 to 96°]", "Pb": "5 S (1 at 2.70 and 4 at 3.13 Å) [PbS₅ square pyramid]", "S1": "1 Pb at 2.70 Å and 4 Ra at 3.23 Å", "S2": "1 Pb at 3.13 Å and 5 Ra at 3.23 to 3.33 Å"}, "lowest_mixture_of_other_formulas": [{"formula": "RaS", "space_group": "Fm-3m", "share_of_atoms": 0.8, "formation_energy_eV_per_atom": -2.289, "structure_is_by_analogy": true}, {"formula": "PbS", "space_group": "Fm-3m", "share_of_atoms": 0.2, "formation_energy_eV_per_atom": -0.671, "structure_is_from": "the Materials Project"}], "energy_above_that_mixture_meV_per_atom": 10}, "notes_on_the_results": {"notes": ["Through its 6 S, Ra shares edges with 9 Ra and 2 Pb, and corners with 5 Ra (Ra–S–Ra 165 to 177°) and 2 Pb. Through its 5 S, Pb shares edges with 8 Ra, and corners with 8 Ra.", "The relaxed crystal is itself among the listed phases, one built by analogy with a form of Ba₄PbS₅.", "No moments survive from a start with parallel spins.", "The band gap is indirect, from the zone-boundary point k = (0.5, 0, 0.5) to the zone-boundary point k = (1, 0, 0). The least direct gap lies at the zone-boundary point k = (1, 0, 0). Here k is in the reciprocal axes of the conventional cell."]}, "run_times": {"relaxation_and_ground_state": ["The learned potential PET-MAD, first guess at the structure, which DFT may not use (10 atoms): 11 s on 4 vCPUs (Intel Xeon).", "r²SCAN+rVV10 single point, 3 runs (10 atoms): from 48 s (3×3×3 k-mesh) to 96 s (32 k-points, spin-polarised) on 4 vCPUs (Intel Xeon), summing to 4.0 min.", "r²SCAN+rVV10 relaxation (10 atoms, 32 k-points, 5 steps): 1.9 min on 4 vCPUs (AMD EPYC).", "r²SCAN+rVV10 single point with band energies, 2 runs (10 atoms, 32 k-points): 62 s (bands at 10 k-points) and 67 s (bands at 38 k-points) on 4 vCPUs (Intel Xeon).", "r²SCAN+rVV10 single point with band energies (10 atoms, 32 k-points, bands at 45 k-points): 23 s on 16 vCPUs (Intel Xeon).", "r²SCAN+rVV10+SOC single point with band energies, 2 runs (10 atoms, 3×3×3 k-mesh): 55 s (bands at 8 k-points) and 9.7 min (with a search for the band edges over many further k-points) on 16 vCPUs (Intel Xeon).", "Together these used 3.5 vCPU-hours."]}}